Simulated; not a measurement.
{"formula": "RbBF4", "space_group": "Pnma", "property": "Seebeck coefficient against doping and temperature", "of": {"carriers": "electrons"}, "method": {"name": "Boltzmann equation at a constant relaxation time, on HSE06's bands with spin–orbit coupling, as our own script fitted them to its levels and r²SCAN's", "program": "Our DFT code and BoltzTraP2 26.3.1", "known_error": "In our only tests with gaps over 1 eV in r²SCAN, on three oxides and TiCoSb, whose gaps reach 2.2 eV, it fell short of all 14 measured coefficients, typically by a third. Our checks add no k-points between the lines that a note describes, so a value can occasionally be off by several times what they show, above all where many bands cross near an edge, as in a supercell."}, "notes": ["Each mass is that of one parabolic band with as many electrons and the same conductivity or Seebeck coefficient.", "The values without an axis are for grains of all orientations side by side.", "While one sign of carrier conducts, the coefficient depends on how the relaxation time changes with energy, and not on its length. The second set of values has scattering in proportion to the density of states, which in doped crystals missed measurements by more, nearly always falling short, and sometimes had the wrong sign.", "The highest power factor is sought among the dopings of 10¹⁷ to 10²¹ per cm³ that give the coefficient the carriers' own sign, and leave the Fermi level within 0.5 eV of the gap.", "Doping only moves the Fermi level in the static crystal's bands, which is crude at 10²¹ per cm³. Phonon drag and polarons are left out, and whether the crystal can be so doped or so heated isn't calculated.", "The remaining notes are on the crystal's structure and ground state.", "The gap of a halide in r²SCAN is typically 25 to 35% too narrow, by our tests."], "caution": "The crystal's structure or ground state is in some doubt; see the notes after the results.", "values": {"net_doping_per_cm3": [1e+18, 1e+19, 1e+20, 1e+21], "seebeck_coefficient_microvolt_per_K": {"300 K": [-421, -229, -77, null], "600 K": [-510, -314, -136, null], "900 K": [-563, -366, -180, null]}, "seebeck_coefficient_with_scattering_by_density_of_states_microvolt_per_K": {"300 K": [-377, -188, -52, null], "600 K": [-465, -270, -101, null], "900 K": [-517, -320, -139, null]}, "seebeck_coefficient_by_axis_microvolt_per_K": {"a": {"300 K": [null, null, -76, null], "600 K": [null, null, -136, null], "900 K": [-563, -366, -180, null]}, "b": {"300 K": [null, null, -76, null], "600 K": [-510, -314, -136, null], "900 K": [-563, -366, -180, null]}, "c": {"300 K": [-421, -229, -77, null], "600 K": [-511, -314, -136, null], "900 K": [-563, -366, -180, null]}}, "conductivity_over_relaxation_time_1e18_per_ohm_m_s": {"300 K": [null, null, 4.8, null], "600 K": [0.048, 0.48, 4.8, null], "900 K": [0.048, 0.48, 4.7, null]}, "conductivity_over_relaxation_time_by_axis_1e18_per_ohm_m_s": {"a": {"300 K": [null, null, 4.7, null], "600 K": [null, null, 4.7, null], "900 K": [0.047, 0.47, 4.6, null]}, "b": {"300 K": [null, null, 5.0, null], "600 K": [0.05, 0.5, 4.9, null], "900 K": [0.049, 0.49, 4.8, null]}, "c": {"300 K": [0.049, 0.49, 4.8, null], "600 K": [0.048, 0.48, 4.7, null], "900 K": [0.047, 0.47, 4.7, null]}}, "fermi_level_above_the_conduction_band_bottom_eV": {"300 K": [-0.06, 0.01, 0.14, null], "600 K": [-0.17, -0.05, 0.12, null], "900 K": [-0.31, -0.13, 0.09, null]}, "conductivity_mass_in_electron_masses": {"300 K": [null, null, 0.58, null], "600 K": [0.58, 0.58, 0.59, null], "900 K": [0.59, 0.59, 0.6, null]}, "seebeck_mass_in_electron_masses": {"300 K": [0.57, 0.57, 0.57, null], "600 K": [0.57, 0.57, 0.57, null], "900 K": [0.57, 0.57, 0.58, null]}, "highest_power_factor_over_relaxation_time_1e10_W_per_m_K2_s": {"300 K": null, "600 K": 8.8, "900 K": 16}, "doping_at_that_power_factor_per_cm3": {"300 K": null, "600 K": 1e+20, "900 K": 2e+20}, "seebeck_coefficient_at_that_power_factor_microvolt_per_K": {"300 K": null, "600 K": -134, "900 K": -132}, "gap_of_these_bands_eV": 10.32}, "structure": {"cell": {"a": 9.089, "b": 5.514, "c": 7.246}, "sites": [["Rb", "4c", 0.1858, 0.25, 0.1601], ["B", "4c", 0.0617, 0.25, 0.6934], ["F", "4c", 0.173, 0.25, 0.5599], ["F", "4c", 0.4228, 0.25, 0.8882], ["F", "8d", 0.0772, 0.0428, 0.8057]], "relaxed_in": "r²SCAN", "starting_structure": "a calculated one from the Materials Project"}, "ground_state": {"method": "r²SCAN", "program": "our DFT code", "energy_above_hull_meV_per_atom": 0, "magnetic_order": "none"}, "notes_on_the_results": {"notes": ["The bands are r²SCAN's, corrected by a fit to HSE06's own levels at 36 k-points. Near the edges the fit misses a point that is left out of it by about 1 meV, on average.", "The bands have a gap of 10.32 eV, against a gap of 8.94 eV in r²SCAN with spin–orbit coupling.", "Within 0.3 eV of their bottom, the conduction bands have minima at Γ (one valley).", "The sums count the calculated bands' states within 1.2 eV of the band edges, with BoltzTraP2's limit on the Fermi function's argument (fd._FD_XMAX) set to 60. For the second set, our script finds the mean squared velocity at each energy in bins of 0.005 meV, on up to eight randomly shifted k-meshes.", "BoltzTraP2 interpolated the bands from 254 k-points that symmetry leaves distinct, and misses further points near the edges by about 1 meV. The crystal's lattice planes lie up to 9.1 Å apart, so each k-point near a band edge was put on a line of 12 across the zone, at right angles to those planes. As a check, the sums were repeated with lines of half as many, and with a Fourier series that is smoother from one line to the next, each time with other random shifts. That changes the given tables of Seebeck coefficients and conductivities by 5% or less, with a coefficient's size taken as at least 86 μV/K and at most 500. Any that it changes by over 5%, or doesn't give, is null, as is an axis's coefficient wherever its conductivity is. So is any mass or power factor that rests on one, or itself changes by over 10%, or whose best doping isn't settled.", "A Seebeck coefficient is also null where the Fermi level would lie over 0.5 eV beyond the gap, which wasn't calculated.", "The remaining notes are on the crystal's structure and ground state.", "Only estimates put some other structures of this formula higher, so one may still be lower. They rest partly on a stored DFT result in ABINIT's r²SCAN, shifted by a fit to the scale of our DFT code's r²SCAN, and partly on a structure that a learned potential relaxed, and DFT didn't."]}, "run_times": {"this_property": ["Our DFT code, r²SCAN+SOC single point with band energies, 5 runs (24 atoms, 36 k-points): from 14 s (bands at 6 k-points) to 34 s (bands at 65 k-points) on 16 vCPUs, summing to 2.0 min.", "Gaussian-process model of a hybrid's correction to the bands, 3 runs: 1 to 2 s each on 4 vCPUs (Intel Xeon), summing to 5 s.", "Our DFT code, HSE06+SOC single point with band energies, 3 runs (24 atoms, 12 k-points, light settings): from 47 s (bands at 9 k-points) to 62 s (bands at 12 k-points) on 32 vCPUs (AMD EPYC), summing to 2.8 min.", "Our DFT code, r²SCAN+SOC single point with band energies, 2 runs (24 atoms, 36 k-points, bands at 90 k-points): 46 s to 2.2 min each on 16 vCPUs (Intel Xeon).", "BoltzTraP2, band interpolation and Boltzmann transport, 3 runs (24 atoms, 26 bands): from 91 s (254 irreducible k-points) to 95 s (170 irreducible k-points) on 4 vCPUs (AMD EPYC), summing to 4.7 min.", "BoltzTraP2, band interpolation and search for valleys (24 atoms, 26 bands, 80 irreducible k-points): 7 s on 4 vCPUs (AMD EPYC).", "Together these used 3.2 vCPU-hours."]}}